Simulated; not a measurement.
{"formula": "Ni7GaGe2", "space_group": "I4/mmm", "property": "electric field gradients and quadrupole couplings", "method": {"name": "r²SCAN", "program": "our DFT code", "known_error": "In our tests on 74 crystals, 83 quadrupole couplings of various elements lay typically 10% from the measured ones, and within 25% four times in five, though small ones can be far off."}, "notes": ["The gradients are for atoms at rest. Vzz is the tensor's principal value of largest size. A coupling is the size of eQVzz/h, for the isotope's tabulated quadrupole moment Q (Stone, IAEA, INDC(NDS)-0833, 2021). A site's number counts its element's sites in the structure's order."], "caution": "Some of these results are doubtful; see the notes after them.", "values": {"sites": {"Ni1": {"Vzz_1e21_V_per_m2": -1.9, "asymmetry": 0.0, "isotope": "61Ni", "quadrupole_coupling_size_MHz": 7.45, "highest_NQR_line_MHz": 3.72}, "Ni2": {"Vzz_1e21_V_per_m2": 0.67, "asymmetry": 0.0, "isotope": "61Ni", "quadrupole_coupling_size_MHz": 2.62, "highest_NQR_line_MHz": 1.31}, "Ni3": {"Vzz_1e21_V_per_m2": 1.56, "asymmetry": 0.42, "isotope": "61Ni", "quadrupole_coupling_size_MHz": 6.12, "highest_NQR_line_MHz": 3.15}, "Ga": {"Vzz_1e21_V_per_m2": -1.87, "asymmetry": 0.0, "Vzz_axis": "along c", "isotope": "69Ga", "quadrupole_coupling_size_MHz": 7.73, "highest_NQR_line_MHz": 3.87}, "Ge": {"Vzz_1e21_V_per_m2": -0.11, "asymmetry": 0.0, "isotope": "73Ge", "quadrupole_coupling_size_MHz": 0.512, "highest_NQR_line_MHz": 0.085}}}, "structure": {"cell": {"a": 3.701, "c": 17.95}, "sites": [["Ni", "2a", 0, 0, 0], ["Ni", "4d", 0, 0.5, 0.25], ["Ni", "8g", 0, 0.5, 0.0919], ["Ga", "2b", 0, 0, 0.5], ["Ge", "4e", 0, 0, 0.1702]], "relaxed_in": "r²SCAN", "starting_structure": "a calculated one from the Alexandria database"}, "ground_state": {"method": "r²SCAN", "program": "our DFT code", "energy_above_hull_meV_per_atom": 90, "magnetic_order": "none"}, "notes_on_the_results": {"notes": ["By Löwdin's projections, Ga's p orbital along the axis of Vzz holds 0.94 electrons, and the two across it 0.88 each on average. These counts move charge from anions to cations, so they compare only between sites with like neighbours, and to about 0.03 electron. In our tests an imbalance of under 0.2 electron followed the gradient poorly.", "The gradient at Ni1, Ni2 and Ni3 is less sure than the known error says. In our repeats of gradients over 0.3 × 10²¹ V/m² that passed our other checks, our DFT code's and VASP's sizes differed by over a quarter at 17 of 48 sites of Ni and 12 of 44 of Ir, against 4% of all others.", "At Ni1, Ni2, Ni3 and Ge, a coarser mesh of k-points may change the gradient by up to a quarter, or by 0.04 × 10²¹ V/m² where it is small."]}, "run_times": {"this_property": ["Our DFT code, r²SCAN single point with electric field gradients (10 atoms, 3,456 k-points): 29 s on 16 vCPUs (Intel Xeon).", "Our DFT code, r²SCAN single point with electric field gradients (10 atoms, 1,600 k-points): 44 s on 4 vCPUs (AMD EPYC).", "Our DFT code, r²SCAN single point (10 atoms, 800 k-points): 33 s on 4 vCPUs (AMD EPYC).", "Together these used 13 vCPU-minutes."]}}